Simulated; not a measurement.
{"formula": "Sc3Ag2C", "space_group": "Cmmm", "property": "magnetic ground state among collinear orders", "method": {"name": "r²SCAN", "program": "dft", "known_error": "On metals with no moment on V to Ni or in an f shell in our tests, it told rightly whether a magnet has a net moment or is an antiferromagnet in 4 of 7, gave moments to 7 of 18 that have no magnetic order, and made weak magnets' moments several times too large. Its competing phases and elements may have used any of our builds. Put on one zero, their energies agreed within 0.13 meV per atom in nine of ten, but about one magnetic run in fifty ended in another state."}, "notes": ["The moments are spins alone, and a site's is that within a sphere whose radius is about 0.4 of its atom's shortest bond.", "A label such as Sc1 counts that element's sites, in the structure's order.", "r²SCAN can give a metal moments that are too large, or that the real one lacks, and can choose the wrong order."], "caution": "Some of these results are doubtful; see the notes after them.", "values": {"magnetic_order": "ferromagnetic", "kind_of_order_is_decided_in_this_method": true, "net_moment_μB_per_formula_unit": 1.05, "magnetisation_T": 0.11, "site_moments_μB": {"Sc1": 0.2, "Sc2": 0.08}, "spin_polarisation_at_fermi_level_percent": -17, "list_of_orders": [{"order": "parallel spins", "energy_meV_per_magnetic_atom": 0}, {"order": "spins opposed in all of the Sc1–Sc1 pairs at 7.33 Å", "energy_meV_per_magnetic_atom": 9.2}, {"order": "no moments", "energy_meV_per_magnetic_atom": 39}]}, "structure": {"cell": {"a": 4.707, "b": 13.884, "c": 3.29}, "sites": [["Sc", "2a", 0, 0, 0], ["Sc", "4j", 0, 0.3861, 0.5], ["Ag", "4i", 0, 0.2013, 0], ["C", "2b", 0.5, 0, 0]], "relaxed_in": "r²SCAN", "starting_structure": "a calculated one from the Alexandria database"}, "ground_state": {"method": "r²SCAN", "program": "dft", "energy_above_hull_meV_per_atom": 72}, "notes_on_the_results": {"notes": ["By their coarse meshes of k-points, the list's energies can be several meV off.", "The polarisation is averaged over about 0.1 eV, and is negative since it favours the minority spin.", "This is the lowest state found from eight collinear starts. The list's distances and energies, per magnetic atom, are from rougher runs with fewer k-points, on the structure relaxed from parallel spins. With the two compared states relaxed and with the full k-points, the best other state lies 5.0 meV per magnetic atom higher. Most of the moment lies outside the spheres of the atoms that count as magnetic, so these energies aren't couplings between those atoms' spins. The atoms that count as magnetic here are 1/3 of the Sc."]}}